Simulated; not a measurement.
{"material": "amorphous Ta₅₁Ti₄₉ oxide", "family": "optical oxide films and glasses", "design": {"base": "Ta", "second": "Ti", "second_percent": 49, "third": null, "third_percent": 0, "fourth": null, "fourth_percent": 0}, "nominal_atomic_percent": {"O": 69.28, "Ta": 15.67, "Ti": 15.05}, "method": "One cell of this glass, which learned potentials quenched from the melt and DFT then relaxed. One cell's values scatter about the glass's. Springs kept the hot anions from pairing. So fast a quench leaves more disorder than a real glass has, and the composition may really crystallise or unmix. VASP then calculated the cells in r²SCAN+rVV10 at one k-point, without spin. A cell counts as relaxed if no force is over 0.15 eV/Å. A learned potential proposes how the ions follow a strain or a field, and directions in which it slides are pinned. That can leave one cell's modulus a fifth too high. The moduli are Voigt's averages, an upper bound. Neighbours are counted within 1.32 times the cation's usual distance to its three nearest anions, and their means are over the cations. The mean bond length averages each kind of bond's median. The formation energy is from the elements' crystals and molecules, whose runs had their own cutoff and k-meshes, with no correction. The electrons' responses are plain r²SCAN's. The spectrum is of independent electrons on a finer mesh, with the empty bands raised by HSE06's shift. Tauc's line is fitted where α is 30,000 to 200,000 per cm, and no gap is given where it ends well below the cells' lowest transitions. The index is at 633 nm, from ε∞ in a finite field, with that spectrum's dispersion.", "check_against_measurements": {"summary": "Against measurements on dense films and bulk glasses of oxides and oxynitrides, this method's mean error, and its root-mean-square error in a change, were: density 1% low and 5% (45 cases); Young's modulus 18% low and 21% (29 cases); index 1% high and 3% (34 cases); dielectric constant κ 3% low and 37% (76 cases); Tauc gap 13% low and 23% (31 cases, and 1 with no value). Over amorphous materials of all sorts, they were 1% high and 2% for 50 bond lengths, and 1% high and 13% for 53 coordination numbers. No formation energy or thermal conductivity was compared.", "properties": {"density": {"bar": "met", "least_change_taken_as_resolved": "12%"}, "Young's modulus": {"bar": "missed, with an error in a change of 21% (23% among films), against a bar of 11% and 64% for predicting no change", "least_change_taken_as_resolved": "26%"}, "refractive index": {"bar": "missed, with an error in a change of 4.1% among films, against a bar of 3.5% and 19% for predicting no change", "least_change_taken_as_resolved": "7%"}, "dielectric constant κ": {"bar": "missed, with an error in a change of 37% (45% among films), against a bar of 15% and 90% for predicting no change", "least_change_taken_as_resolved": "57%"}, "Tauc gap": {"bar": "missed, with an error in a change of 23%, against a bar of 9% and 39% for predicting no change", "least_change_taken_as_resolved": "26%"}, "mean bond length": {"bar": "missed, with an error in a change of 2.7% among films, against a bar of 2% and 22% for predicting no change", "least_change_taken_as_resolved": "4%"}, "mean coordination number": {"bar": "missed, with an error in a change of 13% (15% among films), against a bar of 10% and 69% for predicting no change", "least_change_taken_as_resolved": "17%"}}}, "atoms_in_the_cell": {"O": 70, "Ta": 16, "Ti": 15}, "density_g_per_cm3": 6.041, "youngs_modulus_gpa": 89.259, "mean_coordination": 5.645, "mean_bond_length_angstrom": 1.946, "formation_energy_ev_per_atom": -3.128, "static_dielectric_constant": 24.444, "refractive_index": 2.223, "tauc_gap_ev": 4.156, "bulk_modulus_gpa": 85.052, "shear_modulus_gpa": 33.68, "electronic_dielectric_constant": 4.698, "hse06_gap_between_levels_at_gamma_ev": 4.097, "failures": [], "structure_from_the_learned_potential": {"cubic_cell_side_angstrom": 10.936, "positions_angstrom": {"O": [[9.363, 6.98, 1.892], [3.261, 0.097, 4.491], [6.094, 9.758, 3.572], [4.218, 2.941, 9.672], [10.799, 4.645, 9.695], [3.782, 5.011, 1.644], [2.407, 1.117, 9.283], [10.563, 0.648, 1.153], [10.847, 6.001, 6.892], [3.862, 7.734, 8.251], [5.36, 0.733, 10.865], [8.457, 0.301, 4.233], [8.788, 2.167, 6.142], [8.408, 5.018, 5.307], [7.98, 1.368, 1.542], [8.631, 8.892, 5.854], [1.621, 7.05, 1.522], [1.62, 4.129, 5.84], [5.976, 1.862, 8.482], [4.955, 5.334, 7.097], [7.63, 6.86, 7.427], [9.027, 3.218, 0.352], [2.079, 1.132, 6.471], [1.858, 9.383, 10.624], [8.615, 6.111, 10.43], [1.548, 4.633, 3.046], [4.24, 0.347, 7.462], [7.013, 4.536, 9.047], [8.666, 4.449, 2.808], [1.431, 9.899, 7.933], [3.992, 3.082, 6.941], [1.219, 7.28, 9.162], [5.78, 1.069, 5.437], [1.219, 9.21, 2.275], [3.173, 9.187, 6.045], [7.338, 8.584, 9.628], [1.626, 7.145, 3.922], [5.279, 1.313, 2.65], [7.91, 10.911, 10.427], [2.859, 10.794, 1.764], [10.739, 0.096, 6.409], [10.27, 6.582, 4.217], [0.339, 2.665, 7.817], [3.788, 5.402, 4.425], [6.159, 6.723, 1.071], [4.605, 5.373, 9.612], [7.303, 8.956, 1.247], [7.346, 2.588, 3.663], [10.576, 2.95, 4.205], [9.219, 4.464, 7.864], [10.595, 0.285, 9.522], [10.07, 8.624, 10.839], [0.467, 8.763, 5.682], [9.768, 8.679, 8.248], [6.292, 3.866, 0.916], [1.727, 1.859, 2.702], [6.754, 3.449, 6.85], [6.106, 8.948, 6.807], [3.382, 2.592, 4.397], [0.63, 10.899, 4.102], [7.045, 7.087, 3.56], [7.799, 10.796, 7.616], [8.75, 2.174, 9.111], [4.968, 9.841, 9.284], [4.843, 9.232, 1.01], [2.432, 6.636, 6.328], [4.04, 7.67, 2.706], [9.956, 9.033, 3.382], [3.512, 7.215, 10.892], [2.324, 4.966, 8.343]], "Ta": [[6.192, 9.956, 10.718], [9.194, 1.195, 10.874], [5.291, 3.874, 8.326], [6.583, 0.645, 3.852], [5.141, 5.307, 0.493], [4.457, 9.33, 7.433], [8.833, 3.288, 4.657], [7.952, 8.699, 7.662], [7.686, 1.683, 7.658], [9.754, 10.049, 4.931], [0.915, 0.917, 8.217], [5.891, 8.175, 2.51], [2.795, 8.676, 1.127], [0.406, 8.918, 9.327], [0.533, 4.556, 7.935], [1.694, 10.342, 5.681]], "Ti": [[3.014, 6.588, 9.25], [3.483, 1.151, 3.032], [3.928, 1.595, 5.964], [3.341, 5.078, 6.157], [7.717, 3.144, 1.761], [8.678, 6.21, 3.439], [4.357, 1.16, 9.377], [8.941, 4.47, 9.79], [7.713, 5.078, 7.142], [0.188, 7.637, 2.688], [2.831, 5.999, 3.001], [0.8, 6.974, 5.625], [1.518, 3.297, 4.153], [8.548, 7.782, 0.233], [0.986, 0.173, 2.249]]}}, "structure_relaxed_by_dft": {"cubic_cell_side_angstrom": 10.917, "positions_angstrom": {"O": [[9.333, 6.986, 1.893], [3.264, 0.1, 4.466], [6.073, 9.76, 3.552], [4.21, 2.942, 9.68], [10.804, 4.626, 9.678], [3.739, 4.969, 1.661], [2.411, 1.093, 9.251], [10.542, 0.653, 1.159], [10.817, 6.023, 6.881], [3.805, 7.715, 8.268], [5.347, 0.73, 10.864], [8.45, 0.329, 4.22], [8.77, 2.161, 6.132], [8.402, 5.0, 5.291], [7.945, 1.373, 1.539], [8.612, 8.884, 5.838], [1.601, 7.042, 1.506], [1.591, 4.119, 5.861], [5.965, 1.865, 8.479], [4.956, 5.337, 7.073], [7.652, 6.833, 7.434], [8.978, 3.219, 0.35], [2.085, 1.131, 6.45], [1.908, 9.334, 10.583], [8.624, 6.113, 10.397], [1.513, 4.637, 3.074], [4.24, 0.338, 7.434], [7.013, 4.511, 9.03], [8.632, 4.45, 2.792], [1.47, 9.857, 7.899], [3.99, 3.085, 6.929], [1.185, 7.239, 9.159], [5.79, 1.094, 5.437], [1.244, 9.202, 2.281], [3.189, 9.139, 5.992], [7.343, 8.561, 9.622], [1.635, 7.155, 3.906], [5.268, 1.35, 2.633], [7.9, 10.875, 10.406], [2.859, 10.786, 1.749], [10.723, 0.105, 6.419], [10.267, 6.561, 4.196], [0.335, 2.656, 7.811], [3.78, 5.377, 4.43], [6.15, 6.713, 1.091], [4.601, 5.367, 9.568], [7.293, 8.943, 1.258], [7.315, 2.599, 3.648], [10.562, 2.911, 4.18], [9.223, 4.436, 7.831], [10.6, 0.236, 9.503], [10.073, 8.63, 10.838], [0.461, 8.767, 5.646], [9.753, 8.664, 8.24], [6.249, 3.901, 0.901], [1.727, 1.872, 2.673], [6.728, 3.442, 6.83], [6.072, 8.88, 6.821], [3.367, 2.586, 4.397], [0.634, 10.904, 4.105], [7.038, 7.082, 3.595], [7.767, 10.764, 7.612], [8.762, 2.147, 9.097], [4.957, 9.821, 9.266], [4.829, 9.198, 1.011], [2.418, 6.633, 6.303], [4.027, 7.652, 2.72], [9.946, 9.035, 3.368], [3.546, 7.122, 0.005], [2.333, 4.953, 8.319]], "Ta": [[6.184, 9.93, 10.703], [9.164, 1.196, 10.866], [5.285, 3.868, 8.325], [6.575, 0.664, 3.83], [5.07, 5.341, 0.49], [4.418, 9.293, 7.428], [8.82, 3.27, 4.631], [7.93, 8.689, 7.633], [7.675, 1.682, 7.641], [9.751, 10.054, 4.918], [0.902, 0.903, 8.175], [5.887, 8.152, 2.52], [2.81, 8.667, 1.14], [0.406, 8.912, 9.306], [0.531, 4.553, 7.889], [1.718, 10.316, 5.664]], "Ti": [[2.969, 6.556, 9.268], [3.48, 1.167, 3.007], [3.942, 1.592, 5.956], [3.342, 5.086, 6.173], [7.661, 3.164, 1.747], [8.663, 6.202, 3.437], [4.342, 1.155, 9.37], [8.959, 4.469, 9.766], [7.707, 5.061, 7.116], [0.187, 7.632, 2.657], [2.827, 5.98, 3.014], [0.78, 6.971, 5.598], [1.51, 3.285, 4.159], [8.537, 7.785, 0.217], [0.983, 0.181, 2.25]]}}, "run_times": ["melt and quench on the learned potential PET-MAD-S 1.6 (with VASP's single points, to correct its pressure), 6 runs (101 to 104 atoms): 4,093 to 9,217 s each on 4 vCPUs (AMD EPYC, Intel Xeon).", "r²SCAN+rVV10 relaxation in VASP, 6 runs (101 to 104 atoms): 689 to 3,363 s each on 16 vCPUs (AMD EPYC, Intel Xeon).", "r²SCAN response to a field in VASP, 4 runs (101 to 104 atoms): 1,064 to 3,277 s each on 16 vCPUs (AMD EPYC).", "r²SCAN+rVV10 force constants in VASP, 4 runs (101 to 104 atoms): 626 to 961 s each on 16 vCPUs (AMD EPYC, Intel Xeon).", "r²SCAN+rVV10 elastic constants in VASP, 6 runs (101 to 104 atoms): 950 to 1,346 s each on 16 vCPUs (AMD EPYC, Intel Xeon).", "HSE06 levels in VASP, 4 runs (101 to 104 atoms): 189 to 251 s each on 16 vCPUs (AMD EPYC, Intel Xeon).", "r²SCAN optical spectrum in VASP, 4 runs (101 to 104 atoms): 544 to 967 s each on 16 vCPUs (AMD EPYC, Intel Xeon)."]}